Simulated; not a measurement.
{"formula": "Y0.65In0.35TaO4", "space_group": "P2/c", "property": "random alloy", "of": {"alloy": "Y1-xInxTaO4", "x": 0.35}, "method": {"name": "r²SCAN on a special quasirandom cell of 120 atoms, at 0 K and without the entropy of mixing; the gap is HSE06's without spin–orbit coupling, self-consistent on one k-point, plus what a dense mesh adds in the end members, and with degenerate band edges averaged", "program": "The DFT code, and icet 4.0 for the arrangement"}, "notes": ["In our tests two codes' mixing energies differed by up to 1.3 meV per atom, which here would be 0.03 eV in the interaction parameter.", "The distances are means over each shared site's 6 nearest atoms.", "Coordinates of k are in the reciprocal axes of the conventional cell."], "caution": "Some of these results are doubtful; see the notes after them.", "structure": {"cell": {"a": 5.03, "b": 5.678, "c": 5.229, "beta": 94.11}, "sites": [[{"Y": 0.65, "In": 0.35}, "2e", 0, 0.2067, 0.25], ["Ta", "2f", 0.5, 0.683, 0.25], ["O", "4g", 0.2447, 0.1073, 0.6024], ["O", "4g", 0.2826, 0.4119, 1.0354]], "relaxed_in": "r²SCAN", "starting_structure": "one between the relaxed YTaO4 and InTaO4, both begun in the structure of YTaO4, which is a measured one from the Crystallography Open Database"}, "values": {"band_gap_eV": 5.52, "band_gap_with_spin_orbit_eV": null, "gap_type": null, "bowing_at_this_x_eV": null, "end_members_gaps_in_this_structure_eV": {"YTaO4": 5.7}, "mixing_energy_meV_per_atom": 16.0, "interaction_parameter_eV_per_shared_site": 0.422, "formation_energy_eV_per_atom": -3.221, "density_g_per_cm3": 7.65, "volume_Å3_per_atom": 12.41, "volume_above_vegards_law_percent": 1.6, "mean_nearest_neighbour_distances_Å": {"Y–O": 2.28, "In–O": 2.19}}, "ground_state": {"method": "r²SCAN", "program": "dft", "energy_above_hull_meV_per_atom": 16}, "notes_on_the_results": {"notes": ["The conduction bottom has only 29% of its weight at Γ, unlike an end member's, so the gap counts as neither direct nor indirect. It may be narrower in a larger cell.", "The gap with spin–orbit coupling has no value, since the conduction bottom's levels lie 0.17 eV apart in this cell, and the coupling moves them differently. Taken as it stands, the coupling's change of −0.03 eV would give 5.49 eV.", "The bowing has no value, since the end members' structures differ too much. Taken as they stand, the gaps would give 3.10 eV.", "That figure is of the gap from near k = (0.33, 0, −0.26) to Γ, which is 6.53 eV in YTaO4 and 5.66 in InTaO4.", "In the form that it relaxes to, InTaO4 has a gap of 5.32 eV.", "InTaO4 keeps this space group, but differs much from YTaO4 in its atoms' places or its cell's shape, and the mixing energy and Vegard's law are taken from that form.", "The structure is the supercell's average, in YTaO4's symmetry, and the atoms lie up to 0.21 Å from its sites. A learned potential took the relaxation's first steps, and DFT finished it.", "The formation energy is relative to tetragonal In, hcp Y (ferromagnetic in r²SCAN, unlike the real metal; the moments lower that metal by about 40 meV per Y atom), bcc Ta and O₂ molecules."], "on_the_method": {"known_error": "In our tests on 35 oxides of early transition metals to which it gave over 4 eV, HSE06's gap was always wider than the measured one, mostly an edge of absorption, by 1.0 eV on average."}}, "run_times": {"this_property": ["r²SCAN single point, 8 runs (12 atoms): from 6 s (48 k-points) to 18 s (256 k-points) on 4 vCPUs, summing to 1.7 min.", "r²SCAN relaxation, 4 runs (12 atoms): from 8 s (48 k-points, 2 steps) to 18 s (72 k-points, 6 steps) on 4 vCPUs, summing to 57 s.", "r²SCAN relaxation (120 atoms, 2×2×2 k-mesh, 5 steps): 79 s on 16 vCPUs (AMD EPYC).", "r²SCAN single point with band energies, 3 runs: from 7 s (12 atoms, 72 k-points, bands at 149 k-points) to 60 s (120 atoms, 1 k-point, bands at 13 k-points) on 16 vCPUs (AMD EPYC), summing to 75 s.", "r²SCAN single point with band energies, 7 runs (12 atoms): from 7 s (72 k-points, bands at 15 k-points) to 10 s (72 k-points, bands at 39 k-points) on 4 vCPUs (AMD EPYC), summing to 56 s.", "r²SCAN+SOC single point with band energies (12 atoms, 48 k-points, bands at 16 k-points): 7 s on 16 vCPUs (AMD EPYC).", "r²SCAN+SOC single point with band energies, 2 runs (12 atoms, 10 k-points, bands at 9 k-points): 14 to 15 s each on 4 vCPUs (AMD EPYC).", "The learned potential PET-MAD, first guess at the structure, which DFT may not use (12 atoms): 13 s on 4 vCPUs (Intel Xeon).", "The learned potential PET-MAD, relaxations of the shaken end members, with the choice of their supercell (120 atoms): 30 s on 4 vCPUs (Intel Xeon).", "HSE06 single point with band energies, 4 runs (12 atoms, bands at 9 k-points): from 12 s (40 k-points) to 24 s (10 k-points) on 16 vCPUs (AMD EPYC), summing to 72 s.", "icet and the learned potential PET-MAD, search for a special quasirandom structure, and its relaxation to start DFT from (120 atoms): 55 s on 4 vCPUs (Intel Xeon).", "HSE06 single point with unfolded bands (120 atoms, 1 k-point, bands at 9 k-points): 68 min on 16 vCPUs (AMD EPYC).", "Together these used 20 vCPU-hours.", "Of these, the runs added for a random alloy's supercell (methods run: r²SCAN, a learned potential, HSE06, r²SCAN+SOC) used 20 vCPU-hours.", "A calculation may also rest on runs that weren't added for it.", "Its runs, timed or not, include those on its pure end members."]}}